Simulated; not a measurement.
{"series": "Ni(Me-amd)* (Me-amd is N,N'-dimethylacetamidinate, C4H9N2), on the clean faces of conductors", "what_changes": "the face", "about": "These values are gathered from the members' own records, and the series may have further members that aren't given here. A pair of members is compared in the methods that have both. The methods disagree on it if two put it in opposite orders, each by more than any stated margin, and it's otherwise too close to tell if one is within that margin. Signs are counted likewise. A percentage is null where the mean size is within the margin. Agreement between methods doesn't show that they're right.", "quantities": [{"quantity": "the energy of Ni(solid) + 4 CH4(g) + 2 NH3(g) → Ni(Me-amd)* + 6.5 H2(g), in eV", "methods_and_checks": ["Plane-wave PAW DFT. rev-vdW-DF2 made the structures and vibrations, from starts that learned potentials proposed, and r²SCAN+rVV10, optB88-vdW and RPBE are single points on those structures. optB88-vdW is close kin to rev-vdW-DF2, so their agreement shows little, and RPBE has no dispersion, so it binds large fragments too weakly. A star marks what is adsorbed. Each fragment is alone in its cell on a clean face, where a film that grows is crowded and rough. Energies are electronic, with no zero-point energy unless they say so. Against 9 binding energies of H, O and small molecules on Ru, Rh and Ir, derived from measurements, the mean absolute error was 0.33 eV (29% of the mean size) in rev-vdW-DF2, 0.49 (43%) in r²SCAN+rVV10, 0.33 (29%) in optB88-vdW and 0.29 (25%) in RPBE. In rev-vdW-DF2, all of them were too strong. RPBE's error is mostly that of NH₃ and two alkanes, which it binds too weakly or not at all. In rev-vdW-DF2, 7 differences between them of over 0.2 eV (0.61 on average) were 25% off, and 100% had the right sign. So rev-vdW-DF2 missed our pass mark (0.2 eV and 25%, with differences under 50% off and 85% right in sign). Trends between faces are barely tested. No measured case had a halogen, a precursor or a large ligand, or was on Mo or a compound. In all 26 whole reactions that were checked against tabulated enthalpies (of metal halides, carbonyls and RuO₄), all four methods put the way from the gaseous precursor to the film too far uphill, by a mean 1.6 to 1.9 eV a molecule (47% to 57% of the mean size). Their spread doesn't show this error, and how it's shared among the steps is unknown."], "members": [{"member": "Ni(111)", "rev-vdW-DF2": 4.16, "r²SCAN+rVV10": 4.5, "optB88-vdW": 3.94, "RPBE": 6.29}, {"member": "NiAl(100)", "rev-vdW-DF2": 1.59, "r²SCAN+rVV10": 2.2, "optB88-vdW": 1.36, "RPBE": 3.74}, {"member": "NiAl(110)", "rev-vdW-DF2": 3.91, "r²SCAN+rVV10": 4.58, "optB88-vdW": 3.68, "RPBE": 5.55}, {"member": "NiSi(010)", "rev-vdW-DF2": 2.0, "r²SCAN+rVV10": 2.24, "optB88-vdW": 1.95, "RPBE": 4.08}, {"member": "NiSi(111)", "rev-vdW-DF2": 1.94, "r²SCAN+rVV10": 2.32, "optB88-vdW": 1.83, "RPBE": 3.68}, {"member": "NiSi₂(111)", "rev-vdW-DF2": 2.36, "r²SCAN+rVV10": 2.81, "optB88-vdW": 2.25, "RPBE": 4.01}, {"member": "Ni₂Al₃(10-11)", "rev-vdW-DF2": 2.02, "r²SCAN+rVV10": 2.63, "optB88-vdW": 1.79, "RPBE": 3.79}, {"member": "δ-Ni₂Si(100)", "rev-vdW-DF2": 2.85, "r²SCAN+rVV10": 3.29, "optB88-vdW": 2.76, "RPBE": 4.76}], "agreement": {"margin": 0.05, "all methods but RPBE": {"on_each_member's_sign": {"agree": 8, "disagree": 0}, "on_each_pair's_order": {"agree": 23, "disagree": 3, "too_close_to_tell": 2}}, "all methods": {"on_each_member's_sign": {"agree": 8, "disagree": 0}, "on_each_pair's_order": {"agree": 20, "disagree": 5, "too_close_to_tell": 3}}, "r²SCAN+rVV10 against rev-vdW-DF2": {"on_each_member's_sign": {"agree": 8, "disagree": 0}, "on_each_pair's_order": {"agree": 24, "disagree": 2, "too_close_to_tell": 2}, "mean_difference": 0.468, "mean_absolute_difference_as_percent_of_the_mean_size": 18.0, "mean_absolute_difference_in_changes_between_members_as_percent_of_their_mean_size": 16.5}, "optB88-vdW against rev-vdW-DF2": {"on_each_member's_sign": {"agree": 8, "disagree": 0}, "on_each_pair's_order": {"agree": 26, "disagree": 0, "too_close_to_tell": 2}, "mean_difference": -0.159, "mean_absolute_difference_as_percent_of_the_mean_size": 6.1, "mean_absolute_difference_in_changes_between_members_as_percent_of_their_mean_size": 7.9}, "RPBE against rev-vdW-DF2": {"on_each_member's_sign": {"agree": 8, "disagree": 0}, "on_each_pair's_order": {"agree": 24, "disagree": 2, "too_close_to_tell": 2}, "mean_difference": 1.88, "mean_absolute_difference_as_percent_of_the_mean_size": 72.3, "mean_absolute_difference_in_changes_between_members_as_percent_of_their_mean_size": 23.2}}}]}